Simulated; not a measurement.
{"formula": "Rb2PaSi3O9", "space_group": "P6_3/m", "property": "electric field gradients and quadrupole couplings", "method": {"name": "r²SCAN", "program": "dft", "known_error": "In our tests on 74 crystals, none a known magnet or with a U, 83 quadrupole couplings lay typically 10% from the measured ones, but small ones can be far off, and in four salts with nearly degenerate d orbitals Fe's Mössbauer splittings were mostly 1.6 to 3 times too large."}, "notes": ["The gradients are for atoms at rest. Vzz is the tensor's principal value of largest size. A coupling is the size of eQVzz/h, for the isotope's tabulated quadrupole moment Q (Stone, IAEA, INDC(NDS)-0833, 2021). A site's number counts its element's sites in the structure's order.", "Spin–orbit coupling is left out, which can move the gradients at and beside Pa. In our tests it moved some heavy elements' by next to nothing, and Bi's in Bi₂Se₃ by over half.", "The gradients are those of the magnetic state, whose order, uneven filling of the orbitals or slight distortion can give a site a gradient or an asymmetry that the structure's symmetry forbids. Where it makes a site's atoms differ, the largest is given. An NQR line leaves out the hyperfine field of that order, which would split it.", "The remaining notes are on the crystal's structure and ground state.", "Few compounds of Pa have been made, so a missing competing phase is likelier than usual.", "A partly filled 5f shell has several states in r²SCAN, and a calculation can end in one that is up to 0.1 eV per atom above the lowest, with another gap and another ranking of the magnetic orders.", "r²SCAN puts the filled 5f levels of protactinium too high and the empty ones too low, so the real gap may be much wider than r²SCAN's, as it was by 1.5 to 2 eV in our tests of three dioxides.", "With spin–orbit coupling a gap in r²SCAN is usually too narrow, so it needn't be nearer the real one than the gap without.", "r²SCAN can choose the wrong magnetic order, or give one to a crystal that really has none."], "caution": "Some of these results are doubtful; see the notes after them.", "structure": {"cell": {"a": 7.261, "c": 10.598}, "sites": [["Rb", "4f", "1/3", "2/3", 0.0567], ["Pa", "2b", 0, 0, 0], ["Si", "6h", 0.3986, 0.1323, 0.25], ["O", "6h", 0.4918, 0.3911, 0.25], ["O", "12i", 0.0293, 0.7584, 0.6216]], "relaxed_in": "r²SCAN", "starting_structure": "a guess, made by putting other elements into another crystal's structure, and relaxing or resizing it with learned potentials"}, "values": {"sites": {"Rb": {"Vzz_1e21_V_per_m2": 5.77, "asymmetry": 0.0, "Vzz_axis": "along c", "isotope": "87Rb", "quadrupole_coupling_size_MHz": 18.6, "highest_NQR_line_MHz": 9.31}, "Pa": {"Vzz_1e21_V_per_m2": null}, "Si": {"Vzz_1e21_V_per_m2": 3.12, "asymmetry": 0.92}, "O1": {"Vzz_1e21_V_per_m2": 7.66, "asymmetry": 0.37, "isotope": "17O", "quadrupole_coupling_size_MHz": 4.74, "highest_NQR_line_MHz": 1.39}, "O2": {"Vzz_1e21_V_per_m2": 4.42, "asymmetry": 0.04, "isotope": "17O", "quadrupole_coupling_size_MHz": 2.73, "highest_NQR_line_MHz": 0.82}}}, "ground_state": {"method": "r²SCAN", "program": "dft", "energy_above_hull_meV_per_atom": 0, "magnetic_order": "antiferromagnetic", "kind_of_order_is_decided_in_this_method": false}, "notes_on_the_results": {"notes": ["In 10²¹ V/m², Vzz comes out as −1.35 (asymmetry 0.00) at Pa. That isn't given as a value, since the f shell may be partly filled, and this calculation can't be relied on for which of its orbitals are filled.", "Where the asymmetry is near 1, Vzz's sign and axis say little.", "The remaining notes are on the crystal's structure and ground state.", "The ground state's moments on protactinium are the spins alone, without the orbital moments that spin–orbit coupling brings. The real moments on protactinium, and their order, may be quite different, or they may vanish.", "The magnetic order is undecided, since the lowest states are too close to rank with confidence."]}, "run_times": {"this_property": ["r²SCAN single point with electric field gradients (30 atoms, 100 k-points, spin-polarised): 35 s on 16 vCPUs (Intel Xeon)."]}}